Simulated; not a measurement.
{"guest": "Si", "face": "Al₃Sc(111)", "about": "Si in place of Sc, from the face inwards. That bears on whether it gathers at the face of a growing film of Al3Sc, or is buried in it. The face was cut from the crystal with a = 4.09 Å, with Al and Sc outermost.", "method": "Plane-wave PAW DFT in VASP 6.6.1, with its usual datasets at 450 eV. rev-vdW-DF2 made the structures, from the proposals of the learned potential PET-MAD. RPBE, BEEF-vdW and r²SCAN+rVV10 are single points on those, with all lengths scaled to each one's own lattice. The face is an ideal one, in a small cell with no other defect, and energies are electronic unless they say otherwise. The slab is Al54Sc18, 12.0 Å thick with its lowest 24 atoms held, in a cell of 0.87 nm² by 25.3 Å. Its k-mesh is 2×2 shifted for structures and 4×4 shifted for energies, which are extrapolated from a Gaussian smearing of 0.2 eV, and have a dipole correction. The slab's runs have no spin, and each state was tested for a magnet from one start in rev-vdW-DF2. Against rev-vdW-DF2's, lengths are +1.1% in RPBE, +0.1% in BEEF-vdW, -0.3% in r²SCAN+rVV10. The guest is counted from solid Si, and the atom that it replaces from solid Sc, which needn't be in equilibrium with this compound.", "search": "One Sc atom was replaced in each of 3 of its planes. At each site, PET-MAD relaxed 32 starts up to 1.5 Å off the site, and DFT the lowest one or two that stayed within 2.4 Å of it and left the other atoms on theirs. Any structure in which whole planes of the film had slid was set aside, even if lower, since these values are for the unfaulted film. The guest may be lower between the atoms, on top of the face, or where a neighbour has filled the site, none of which is sought here, and nor is any barrier.", "known_errors": ["Our check against measurements, mostly quoted ones, had only lone atoms in pure metals, with no halogen and only two on a lattice site. It added the interstitials' zero-point energies. For the deepest H's energy against the enthalpy of solution in the bulk, in 14 cases (H), rev-vdW-DF2 was off by a mean 0.11 eV (24% of their mean size), and by 21% in the changes between them, which met our mark. The first figure is 42% in RPBE, 52% in BEEF-vdW and 23% in r²SCAN+rVV10. For the face's state against the deepest, beside the enthalpy of segregation, in 15 cases (C, S, Si and H), rev-vdW-DF2 was off by a mean 0.29 eV (23% of their mean size), and by 56% in the changes between them, which missed our mark. The first figure is 25% in RPBE, 25% in BEEF-vdW and 30% in r²SCAN+rVV10. Those on a lattice site were off by 0.70 eV (50%) and 0.75 eV (79%), against measurements that we had marked beforehand as weak.", "In random samples, the differences between a case's states and tops moved by a mean 0.01 eV (1% of their mean size) and at most 0.10 eV, in 174 cases, with two more k-points each way in rev-vdW-DF2. Lone atoms' formation energies then moved by a mean 0.01 eV (1% of their mean size) and at most 0.14 eV, in 171 cases. The Bader charges' grid wasn't tested.", "Our DFT code, a second code with its own datasets, differed on the energies between states and tops by a mean 0.02 eV (1% of their mean size) and at most 0.14 eV, in 122 cases, and in r²SCAN+rVV10 by a mean 0.02 eV (1% of their mean size) and at most 0.15 eV, in 122 cases. It didn't repeat the formation energies.", "On lattice sites, a larger slab moved those differences in rev-vdW-DF2 by a mean 0.11 eV (13% of their mean size) and at most 0.53 eV, in 18 cases, and the formation energies by a mean 0.09 eV (5% of their mean size) and at most 0.59 eV, in 20 cases.", "Between the atoms, a larger slab moved those differences in rev-vdW-DF2 by a mean 0.08 eV (4% of their mean size) and at most 0.37 eV, in 9 cases, and the formation energies by a mean 0.05 eV (4% of their mean size) and at most 0.20 eV, in 9 cases.", "With three times the starts, on the same potential, 1 of 119 states and 1 of 15 tops were new or over 0.05 eV lower."], "sites": [{"site_under_the_outermost_atoms_Å": 0.2, "the_guest_lies": "in the site", "formation_energy_eV": {"rev-vdW-DF2": 2.29, "RPBE": 2.24, "BEEF-vdW": 2.34, "r²SCAN+rVV10": 2.55, "range": "0.31 eV, 13% of their mean size", "signs": "agree"}, "energy_over_that_at_4.9_Å_eV": {"rev-vdW-DF2": -0.82, "RPBE": -0.71, "BEEF-vdW": -0.79, "r²SCAN+rVV10": -0.94, "range": "0.23 eV, 28% of their mean size", "signs": "agree"}, "in_rev-vdW-DF2": {"move_off_the_site_Å": 0.57, "height_over_the_clean_face's_outermost_atoms_Å": -0.14, "nearest_neighbours_Å": {"Al": [2.56, 2.58, 2.72, 2.73, 2.87, 2.93]}, "bader_charge_e": -1.38, "largest_move_of_a_film_atom_Å": 0.18, "it_and_its_neighbours_Å": "Si 0.00 0.00 -0.14; Al 2.32 -1.09 -0.01; Al -0.24 -2.57 -0.04; Al 1.35 0.49 -2.46; Al -1.13 -0.94 -2.45; Al 2.19 1.85 -0.14; Al -2.77 -0.97 -0.15"}}, {"site_under_the_outermost_atoms_Å": 2.6, "the_guest_lies": "in the site", "formation_energy_eV": {"rev-vdW-DF2": 2.72, "RPBE": 2.63, "BEEF-vdW": 2.79, "r²SCAN+rVV10": 3.13, "range": "0.50 eV, 18% of their mean size", "signs": "agree"}, "energy_over_that_at_4.9_Å_eV": {"rev-vdW-DF2": -0.38, "RPBE": -0.32, "BEEF-vdW": -0.35, "r²SCAN+rVV10": -0.36, "range": "0.06 eV, 17% of their mean size", "signs": "agree"}, "in_rev-vdW-DF2": {"move_off_the_site_Å": 0.54, "height_over_the_clean_face's_outermost_atoms_Å": -2.05, "nearest_neighbours_Å": {"Al": [2.72, 2.73, 2.76, 2.84, 2.85, 2.87, 2.87, 2.87, 2.88, 3.24, 3.25, 3.26]}, "bader_charge_e": -1.08, "largest_move_of_a_film_atom_Å": 0.15, "it_and_its_neighbours_Å": "Si 0.00 0.00 -2.05; Al 0.82 -1.46 0.10; Al -1.68 -0.01 0.09; Al 0.84 1.46 0.14; Al 2.41 -1.42 -2.53; Al -2.45 1.38 -2.53; Al 2.43 1.43 -2.54; Al 0.01 2.83 -2.54; Al 0.00 -2.83 -2.53; Al -2.46 -1.41 -2.53; Al -0.82 -1.40 -4.86; Al 1.61 0.00 -4.87; Al -0.82 1.41 -4.87"}}, {"site_under_the_outermost_atoms_Å": 4.9, "the_guest_lies": "in the site", "formation_energy_eV": {"rev-vdW-DF2": 3.1, "RPBE": 2.96, "BEEF-vdW": 3.14, "r²SCAN+rVV10": 3.49, "range": "0.53 eV, 17% of their mean size", "signs": "agree"}, "in_rev-vdW-DF2": {"move_off_the_site_Å": 0.41, "height_over_the_clean_face's_outermost_atoms_Å": -4.52, "nearest_neighbours_Å": {"Al": [2.61, 2.64, 2.64, 2.81, 2.82, 2.85, 2.85, 2.91, 2.91, 3.17, 3.17]}, "bader_charge_e": -1.25, "largest_move_of_a_film_atom_Å": 0.08, "it_and_its_neighbours_Å": "Si 0.00 0.00 -4.52; Al 0.80 1.39 -2.45; Al 0.79 -1.49 -2.49; Al -1.69 -0.06 -2.49; Al 2.42 1.37 -4.94; Al -0.03 2.78 -4.94; Al 2.41 -1.47 -4.94; Al -2.48 1.35 -4.94; Al -0.04 -2.88 -4.93; Al -2.48 -1.47 -4.93; Al 1.59 -0.05 -7.25; Al -0.85 1.36 -7.25"}}], "run_times": ["rev-vdW-DF2 single points on a crystal at several volumes in VASP, 3 runs (2 to 4 atoms): 395 to 442 s each on 16 vCPUs (AMD EPYC).", "RPBE single points on a crystal at several volumes in VASP, 3 runs (2 to 4 atoms): 23 to 56 s each on 16 vCPUs (AMD EPYC).", "BEEF-vdW single points on a crystal at several volumes in VASP, 3 runs (2 to 4 atoms): 395 to 589 s each on 16 vCPUs (AMD EPYC).", "r²SCAN+rVV10 single points on a crystal at several volumes in VASP, 3 runs (2 to 4 atoms): 170 to 367 s each on 16 vCPUs (AMD EPYC).", "a search with the learned potential PET-MAD, 4 runs (72 atoms): 47 to 93 s each on 16 vCPUs (AMD EPYC, Intel Xeon).", "rev-vdW-DF2 relaxation of a slab in VASP, with the learned potential PET-MAD choosing the steps, 7 runs (72 atoms): 397 to 688 s each on 16 vCPUs (AMD EPYC, Intel Xeon).", "rev-vdW-DF2 single point on a slab in VASP, with Bader's charges by critic2, 4 runs (72 atoms): 544 to 805 s each on 16 vCPUs (AMD EPYC).", "RPBE, BEEF-vdW and r²SCAN+rVV10 single points on a slab in VASP, 4 runs (72 atoms): 2,514 to 3,616 s each on 16 vCPUs (AMD EPYC, Intel Xeon).", "rev-vdW-DF2 test for spin in VASP, 4 runs (72 atoms): 606 to 1,384 s each on 16 vCPUs (AMD EPYC, Intel Xeon)."]}